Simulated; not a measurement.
{"formula": "CeO2", "space_group": "Fm-3m", "property": "the elastic constants, and the bulk, shear and Young's moduli", "method": {"name": "small strains, starting from the crystal as relaxed in BEEF-vdW", "program": "VASP 6.6.1", "run_in": "BEEF-vdW", "as_run": ["VASP strained the relaxed crystal, in BEEF-vdW."], "in_general": "The cell is strained slightly along each independent direction, its atoms are relaxed, and the elastic constants are read from the stresses, in the ground state's own method and magnetic order. The moduli are Hill's means for a dense polycrystal at 0 K. They say how a perfect crystal gives at first, and nothing of when it yields or breaks. Our DFT code, VASP or ABINIT gives the forces and stresses, and our own scripts fit the constants to them. Outside our DFT code they also relax the atoms, and they correct VASP's stress for its cutoff."}, "notes": ["VASP strained the relaxed crystal, in BEEF-vdW."], "structure": {"cell": {"a": 5.503}, "sites": [["Ce", "4a", 0, 0, 0], ["O", "8c", 0.25, 0.25, 0.25]], "relaxed_in": "BEEF-vdW", "starting_structure": "a measured one from the Crystallography Open Database"}, "values": {"bulk_modulus_in_GPa": 161, "shear_modulus_in_GPa": 63, "Young's_modulus_in_GPa": 167}, "notes_on_the_results": {"notes": ["Elastic constants in GPa (atoms relaxed under strains of about 1%): C₁₁ = 309, C₁₂ = 86.2, C₄₄ = 42.2.", "A polycrystal, by Hill's mean: bulk modulus 161 GPa, shear modulus 63.0 GPa, Young's modulus 167 GPa, Poisson's ratio 0.33."]}, "run_times": {"this_calculation": ["The learned potential PET-OMat, finite-difference Hessian to precondition DFT's relaxation, 2 runs (3 atoms): 8 to 9 s each on 4 vCPUs (AMD EPYC).", "VASP, BEEF-vdW relaxation in a fixed cell for the elastic constants, 2 runs (3 atoms, 432 k-points, 2 steps): 38 to 43 s each on 16 vCPUs.", "Together these used 23 vCPU-minutes."]}}